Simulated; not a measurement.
{"formula": "InTaO4", "space_group": "P2/c", "property": "point defect", "of": {"defect": "Sn on In's site"}, "method": {"name": "HSE06 supercell at one k-point, with the atoms held where r²SCAN left them after a search in PBEsol, and corrected for its size", "program": "VASP 6.6.1, with our DFT code for the band gap and the permittivities, and pydefect 0.10.1 for the correction", "known_error": "Twenty donors' levels were 0.13 eV from measured ones on average, but the eight deeper than 0.1 eV were 0.3 off and the worst 1.2."}, "notes": ["Charges from +1 to −1 were calculated, in a supercell of 96 atoms whose images lie 11.3 Å apart. There, at one mean-value k-point, away from Γ, VASP relaxed nine defect structures with PBEsol, and then, with r²SCAN, the best at each charge that the defect held. A relaxation stops, often at its first step in the second functional, once it is predicted to gain under 4 meV more in the first or 8 meV in the second, and that gain is counted. One that runs out of steps may have up to 50 meV left. The size correction (after Kumagai and Oba) uses a static permittivity of 15 to 21 by axis.", "VASP then ran HSE06 on four of the defect's structures and on the perfect cell, with the atoms held. Those are the states that were stable in r²SCAN or might become so, and the hybrid hasn't tested any other charge. The valence-band top is the perfect cell's highest level, moved by r²SCAN's step from its k-point to the true top, and the gap of 5.3 eV is HSE06's by our DFT code. These values leave out spin–orbit coupling, which hardly changes the ground state's gap.", "Only the nearest neighbours are listed, so longer bonds may be left out.", "In such a compound of Ta, HSE06's gap may be too wide as well as too narrow, and the levels' depths err with it.", "The remaining notes are on the crystal's structure and ground state.", "In a wide-gap oxide of Ti, V, Nb, Ta, Mo or W, the gap in r²SCAN is typically 0 to 15% below the measured edge of absorption, by our tests."], "caution": "Some of these results are doubtful; see the notes after them.", "values": {"host_band_gap_eV": 5.3, "stable_charges": [1, -1], "transition_levels": [{"charges": "+1/-1", "above_valence_band_eV": 4.26, "below_conduction_band_eV": 1.04}]}, "structure": {"cell": {"a": 4.842, "b": 5.799, "c": 5.168, "beta": 91.31}, "sites": [["In", "2e", 0, 0.1771, 0.25], ["Ta", "2f", 0.5, 0.6732, 0.25], ["O", "4g", 0.2404, 0.1202, 0.5993], ["O", "4g", 0.2856, 0.397, 0.0633]], "relaxed_in": "r²SCAN", "starting_structure": "a measured one from the Crystallography Open Database"}, "ground_state": {"method": "r²SCAN", "program": "our DFT code", "energy_above_hull_meV_per_atom": 0, "magnetic_order": "none"}, "notes_on_the_results": {"notes": ["As the Fermi level rises through the gap, the defect's charge goes from +1 to −1. (+1/−1) lies 4.26 eV above the valence-band top and 1.04 eV below the conduction-band bottom. It takes more than one electron at once (negative U), and there the charge 0 lies 0.31 eV higher.", "Counting from the valence-band top, the study from r²SCAN's energies, in the same gap, has (+1/0) at 4.29 eV; (0/−1) unsettled at 4.32 eV. That study's energy at a charge of 0 isn't plain r²SCAN's, whose self-interaction tends to spread a carrier. The trapped electron's energy is taken from its orbital, as calculated in the same structure without that carrier. Not all of that study's levels are settled.", "At a charge of +1, it has 6 O at 2.06 to 2.14 Å, where In had 6 O at 2.13 to 2.23 Å. At a charge of −1, it has 6 O at 2.27 to 2.38 Å, where In had 6 O at 2.13 to 2.23 Å.", "With self-interaction taken out, the study in r²SCAN traps an electron 1.01 eV from the conduction-band bottom, at a charge of 0. Methods can differ by half an eV or more on such a carrier, even on one structure."]}, "run_times": {"this_property": ["Our DFT code, r²SCAN single point (12 atoms, 72 k-points): 6 s on 4 vCPUs (AMD EPYC 9R45).", "Our DFT code, HSE06 single point with band energies (12 atoms, 36 k-points, bands at 8 k-points): 49 s on 16 vCPUs (AMD EPYC).", "Our DFT code, r²SCAN single point with band energies (12 atoms, 128 k-points, bands at 4 k-points): 11 s on 4 vCPUs (AMD EPYC).", "Our DFT code, r²SCAN DFPT Γ-point phonons, permittivity and Born charges with their ground state (12 atoms, 72 k-points, further k-points of its own for the field's response): 18 s on 16 vCPUs (AMD EPYC).", "pydefect, finite-size charge corrections, 16 runs: 2 to 4 s each on 4 vCPUs, summing to 44 s.", "Its runs, timed or not, include those on the perfect crystal, and the semilocal search for the defect's structures."]}}